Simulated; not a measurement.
{"formula": "ZnCO3", "space_group": "R-3c", "property": "point defect", "of": {"defect": "S on O's site"}, "method": {"name": "r²SCAN supercell at one k-point, searched from several starting structures in PBEsol, relaxed in VASP, given its energies by single points in our DFT code, corrected for its size, and set against HSE06's band edges", "program": "VASP 6.6.1 for the supercells' structures, with our DFT code for their energies, our DFT code for the band edges and the permittivity, and pydefect 0.10.1 for the correction", "known_error": "This sort of defect wasn't checked systematically, but donors' levels deeper than 0.1 eV were 0.4 eV from measured ones on average, and anion vacancies' 0.6 eV; formation energies were 0.5 eV off for Schottky and Frenkel pairs, nearly all in halides, and a like calculation of neutral oxygen vacancies was 0.8 eV off. All those tests but the oxygen vacancies' had VASP's energies for the supercells, and not our DFT code's. The cells weren't relaxed again in our DFT code, which would usually change the energies only slightly. A capture's relaxation and emission peak are more sensitive to that."}, "notes": ["Charges from +2 to −2 were calculated, in a supercell of 110 atoms whose images lie 10.3 Å apart. There, at one mean-value k-point, away from Γ, VASP relaxed 14 defect structures with PBEsol, and then, with r²SCAN, the best at each charge that the defect held. A relaxation stops, often at its first step in the second functional, once it is predicted to gain under 4 meV more in the first or 8 meV in the second, and that gain is counted. One that runs out of steps may have up to 50 meV left. The size correction (after Kumagai and Oba) uses a static permittivity of 8.9 to 10.1 by axis.", "An electron that might trap itself beside it wasn't sought. Only the nearest neighbours are listed, so longer bonds may be left out. HSE06 often makes so wide a gap too narrow, by a few tenths of an eV or, in the widest, by over 2 eV, so levels may lie further from one edge or both than is given, and one just inside the true gap may be missed. The edges' error also passes into the formation energies of charged states, and of those with a shallow or localised carrier.", "The remaining notes are on the crystal's structure and ground state.", "The gap in r²SCAN is typically 20 to 30% too narrow, by our tests."], "caution": "Some of these results are doubtful; see the notes after them.", "values": {"host_band_gap_eV": 5.83, "stable_charges": [1, 0], "further_charges_may_be_stable": true, "transition_levels": [{"charges": "+1/0", "above_valence_band_eV": 1.26, "below_conduction_band_eV": 4.56}], "formation_energy_with_fermi_level_at_valence_band_top_eV": {"+1": 0.84, "0": 2.11}, "formation_energy_with_fermi_level_in_mid_gap_eV": 2.11, "growth_for_these_energies": {"favours_the_defect": "most", "chemical_potentials_from_elements_at_0_K_eV": {"S": -0.05, "O": -1.86}, "in_equilibrium_with": ["solid CO₂ from the Materials Project", "solid ZnS from the Materials Project"]}, "unpaired_electrons": {"+1": 1, "0": 0}, "capture_of_a_carrier": {"charge_before": 1, "captures": "electron", "zero_phonon_line_eV": 4.56, "relaxation_energy_eV": 0.8, "mean_phonon_energy_meV": 90, "huang_rhys_factor": 8.9, "classical_barrier_to_nonradiative_capture_eV": 4.39, "emission_peak_if_radiative_eV": 3.76, "emission_width_at_300_K_eV": 0.65}}, "structure": {"cell": {"a": 4.65, "c": 14.959}, "sites": [["Zn", "6b", 0, 0, 0], ["C", "6a", 0, 0, 0.25], ["O", "18e", 0.2763, 0, 0.25]], "relaxed_in": "r²SCAN", "starting_structure": "a measured one from the Crystallography Open Database"}, "ground_state": {"method": "r²SCAN", "program": "our DFT code", "energy_above_hull_meV_per_atom": 0, "magnetic_order": "none"}, "notes_on_the_results": {"notes": ["Aligned by the mean electrostatic potential, HSE06's valence-band top lies 0.97 eV below r²SCAN's, and its conduction-band bottom 0.48 eV above r²SCAN's, whose gap is 4.37 eV with the supercell's settings. Unless it is said below, a deep level stays put while those edges move, so its depth changes by that edge's shift.", "The formation energies and levels are from single points in our DFT code with r²SCAN, at the same k-point, on the structures that VASP relaxed: the perfect cell's and the defect's at charges of +2, +1, 0, −1 and −2. The elements' energies are our DFT code's too, as the chemical potentials are. The structures, the spins, the orbitals that decide which states count and the relaxation that follows a capture are VASP's. So are r²SCAN's own gap and band edges above, and the energy by which the perfect crystal traps a carrier, which therefore compares only roughly with the energies here.", "At a charge of 0, it has 1 C at 1.68 Å and 2 Zn at 2.23 to 2.26 Å, where O had 1 C at 1.29 Å and 2 Zn at 2.11 Å. At a charge of −1, with one unpaired electron and 55% of the atoms' spin on one C, it has 1 C at 1.67 Å and 2 Zn at 2.21 Å, where O had 1 C at 1.29 Å and 2 Zn at 2.11 Å. At a charge of +1, with one unpaired electron and 52% of the atoms' spin on one S, it has 1 C at 1.72 Å and 2 Zn at 2.31 Å, where O had 1 C at 1.29 Å and 2 Zn at 2.11 Å.", "At a charge of −2 it or the atoms near it can rearrange, but the best such structure that was found misses being stable by 0.21 eV where it comes nearest: it has 1 C at 1.79 Å and 2 Zn at 2.18 to 2.21 Å, where O had 1 C at 1.29 Å and 2 Zn at 2.11 Å.", "At a charge of +1 the defect can capture an electron from the conduction-band bottom, which frees 4.56 eV. The atoms then move, by 2.0 amu^½ Å in mass-weighted distance, and give 0.80 eV to phonons, so the emission peaks at 3.76 eV. Of that relaxation, 0.39 eV is the correction for the cell's size, mostly for the ions' polarisation beyond it. The motion and its forces are only those within the cell. By the forces that set off that motion, the phonons' mean energy is 90 meV, and so the Huang–Rhys factor is 8.9. That makes the band 0.63 eV wide at half its height in the cold, and 0.65 eV at 300 K. The two states' parabolas cross 4.4 eV up, which is the classical barrier to capture without light. Any error in HSE06's gap passes into these energies. Stiff modes rule the phonons' mean energy, so the Huang–Rhys factor is a lower bound. The electron is taken from its band's edge, though by this method it first traps itself in this crystal, by 0.59 eV, which would lower the zero-phonon line by as much. In our tests in GaN, this method's emission peaks were 0.15 to 0.9 eV too low.", "At a charge of −1, but for the move of the conduction-band bottom to HSE06's, electrons are bound hardly more deeply than in the perfect crystal, if at all, and may lie on the host. So that charge isn't counted. Whether a charge more negative than 0 is stable isn't known, since that turns on an energy that this method can't give.", "These numbers aren't settled, and are only for information. With the Fermi level at the valence-band top, the formation energy came out at 7.46 eV at a charge of −1 and 13.49 eV at −2. Counted from the valence-band top, the runs put the level (0/−1) at 5.35 eV.", "With the Fermi level at the valence-band top, the formation energy is 2.38 eV at a charge of +2. By these runs that charge is never stable, and in a larger cell the defect may not keep it.", "O₂ is taken as no richer than at 1000 K and 1 bar, and all else is at 0 K. The supercell's shape and volume were held, and the strain around this S reaches its images, so the formation energies may be too high or too low.", "The remaining notes are on the crystal's structure and ground state.", "Learned potentials relaxed some other structures of this formula and put them higher, and DFT didn't calculate them, so one may still be lower."]}, "run_times": {"this_property": ["Our DFT code, r²SCAN single point, 7 runs: from 6 s (10 atoms, 100 k-points) to 46 s (110 atoms, 1 k-point, spin-polarised, charged cell) on 4 vCPUs, summing to 3.4 min.", "Our DFT code, HSE06 single point with band energies (10 atoms, 4×4×4 k-mesh, bands at 2 k-points): 12 s on 16 vCPUs (AMD EPYC).", "Our DFT code, r²SCAN single point with band energies (10 atoms, 200 k-points, bands at 4 k-points): 6 s on 4 vCPUs (AMD EPYC).", "Our DFT code, r²SCAN DFPT Γ-point phonons, permittivity and Born charges with their ground state (10 atoms, 100 k-points, further k-points of its own for the field's response): 12 s on 16 vCPUs (AMD EPYC).", "pydefect, finite-size charge corrections, 16 runs: 2 to 3 s each on 4 vCPUs (AMD EPYC), summing to 34 s.", "Its runs, timed or not, include those on the perfect crystal, and any on an element, but not those behind its hull of competing phases."]}}